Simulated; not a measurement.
{"step": "Ti(N(CH3)2)2(NH3)* → Ti(N(CH3)2)2* + NH3*", "face": "TiN(100)", "about": "Part of a network of reactions for the thermal atomic layer deposition of TiN on itself. The slab was cut from the crystal at rev-vdW-DF2's lattice (a = 4.230 Å), and is 6.4 Å thick, with its lowest 50% of atoms held and N and Ti outermost. In rev-vdW-DF2 it had the lowest surface energy of 6 endings with the film's own formula, of 6 low-index faces that aren't polar, each in its smallest cell. In rev-vdW-DF2's tests of this slab with Cl, CO and an adatom, a finer k-mesh than the energies' moved an energy of adsorption by up to 0.03 eV (1.4%), a wider cell (where the site was the same) by 0.010 eV (0.5%), and more held layers by 0.12 eV (6.2%), where the percentages are of those energies' mean size. Its low work function can bring the program's warning of density in the vacuum, but 7.5 Å more vacuum moved the energies of NH₃, NH₂ and Br by under 0.001 eV (0.1% of their binding). Vibrations are taken on a rigid slab, so by the reduced mass the stretch of a bond to one of its N, other than H's, can be a quarter or more too low.", "method": "Plane-wave PAW DFT in our DFT code. rev-vdW-DF2 made the structures and vibrations, from starts that learned potentials proposed, and r²SCAN+rVV10, optB88-vdW and RPBE are single points on those structures. optB88-vdW is close kin to rev-vdW-DF2, so their agreement shows little, and RPBE has no dispersion, so it binds large fragments too weakly. A star marks what is adsorbed. Each fragment is alone in its cell on a clean face, where a film that grows is crowded and rough. Energies are electronic, with no zero-point energy unless they say so. The slab is Ti48N48, with its lowest 48 atoms held, in a cell of 1.07 nm² by 25 Å, with a dipole correction. Its k-mesh is 2×2 shifted for structures and 3×3 for energies, which are extrapolated from a Gaussian smearing of 0.2 eV. Each energy had a search for lower electronic states. rev-vdW-DF2's also tested for a magnet, and the other methods have spin only where it found one. Wavenumbers are with the slab held still, so by the reduced mass the stretch of a bond to one of its atoms is too low, by up to about half where that atom is much the lighter. Reactants and products are each at their lowest found, and apart, from runs that aren't among those timed here. Atoms count as bonded within 1.22 times the sum of their covalent radii plus 0.1 Å, and hollows of different stacking aren't told apart.", "search": "The learned potential PET-MAD began 18 scans and 40 guesses with the bonds half made, and refined the lowest, which it also tried at 24 other places. Another learned potential climbed from 32 copies of the lowest tops. DFT tried 3 of the lowest paths, and a lower one may exist. Moves between sites and conformers are taken to be faster than the step. One calculator jumped between all these structures, which is the likely cause of any warning on its trajectory's energy.", "known_errors": ["Against 15 barriers of small molecules on Ru, Rh, Ir and NiAl, derived from measurements (three are those of functionals that match molecular beams, one of them RPBE), the mean absolute error was 0.41 eV (46% of the mean size) in rev-vdW-DF2, 0.50 (55%) in r²SCAN+rVV10, 0.35 (39%) in optB88-vdW and 0.16 (18%) in RPBE. On average rev-vdW-DF2 put the 7 from the gas 0.56 eV (77%) too low, the 5 splittings on the surface 0.29 eV (31%) too low and the 3 recombinations 0.28 eV (22%) too high. In rev-vdW-DF2, 29 differences between them of over 0.2 eV (0.87 on average) were 58% off, and 86% had the right sign. So rev-vdW-DF2 missed our pass mark (0.2 eV and 25%, with differences under 50% off and 85% right in sign). RPBE met it. Trends between faces are barely tested. No measured case had a halogen, a precursor or a large ligand, or was on Mo or a silicide.", "In all 26 whole reactions that were checked against tabulated enthalpies (of metal halides, carbonyls and RuO₄), all four methods put the way from the gaseous precursor to the film too far uphill, by a mean 1.6 to 1.9 eV a molecule (47% to 57% of the mean size). Their spread doesn't show this error, and how it's shared among the steps is unknown.", "A random 162 steps were searched again on PET-MAD alone, about three times as hard and from another seed. In rev-vdW-DF2 its top was over 0.1 eV lower (about 14% of a typical barrier) in 24, and that much higher in 11. Only 10 of the lower ones were converged saddles that lead to the products, and those were at most 0.5 eV lower.", "As a test of the program alone, VASP made r²SCAN+rVV10 single points on the same structures for 1099 steps of smaller fragments without spin. Its barriers differed from our DFT code's by a mean 0.004 eV (0.6% of their mean size), and by at most 0.03."], "outcome": "The top is a saddle that was converged on DFT's forces, with a negative curvature along its mode. DFT relaxations from its two sides gave the structures before and after it. Those could stop at 0.05 eV/Å, so either may be a shelf and no true minimum.", "top_above_the_reactants_eV": {"rev-vdW-DF2": 0.54, "r²SCAN+rVV10": 0.52, "optB88-vdW": 0.55, "RPBE": 0.6, "range": "0.08 eV, 14% of their mean size (0.03 eV without RPBE)"}, "reaction_energy_eV": {"rev-vdW-DF2": 0.02, "r²SCAN+rVV10": 0.02, "optB88-vdW": 0.02, "RPBE": -0.01, "range": "0.03 eV, of values near zero (0.00 eV without RPBE)", "signs": "too near zero to tell"}, "rates": {"about": "By transition-state theory, at kT/h over the highest in free energy of the top and the two sides, with no tunnelling, diffusion or count of equivalent paths. Where two fragments meet, a constant is per site, and is to be multiplied by both coverages. The adsorbate's atoms vibrate harmonically on a rigid slab, with imaginary modes and those under 50 cm⁻¹ raised to that, which understates the entropy of what is loosely bound.", "°C": [200, 300, 400], "forward": {"rev-vdW-DF2_zero_point_change_to_the_top_eV": -0.03, "rev-vdW-DF2_prefactor_over_the_top_at_300_°C_per_s": "3.3e+12", "log10_rate_constant_per_s": {"rev-vdW-DF2": [7.0, 8.0, 8.7], "r²SCAN+rVV10": [7.3, 8.3, 8.9], "optB88-vdW": [6.9, 7.9, 8.6], "RPBE": [6.4, 7.5, 8.3], "range": [0.9, 0.8, 0.6], "range_without_RPBE": [0.4, 0.4, 0.3]}}, "backward": {"rev-vdW-DF2_zero_point_change_to_the_top_eV": -0.02, "rev-vdW-DF2_prefactor_over_the_top_at_300_°C_per_s": "6.8e+11", "log10_rate_constant_per_s": {"rev-vdW-DF2": [6.5, 7.4, 8.1], "r²SCAN+rVV10": [6.8, 7.6, 8.3], "optB88-vdW": [6.4, 7.3, 8.0], "RPBE": [5.6, 6.7, 7.4], "range": [1.2, 0.9, 0.9], "range_without_RPBE": [0.4, 0.3, 0.3]}}}, "in_rev-vdW-DF2": {"apart": {"Ti(N(CH3)2)2(NH3)*": "Ti to 1 N and 4 Ti; N to 1 Ti (×2)", "Ti(N(CH3)2)2*": "Ti to 1 N and 4 Ti; N to 1 Ti (×2)", "NH3*": "N to 1 Ti"}, "along_the_path": {"before": {"eV_against_the_top_on_the_structures_mesh": -0.53, "parting_Ti1–N20_Å": 2.29, "bonded": "Ti to 1 N and 4 Ti; N to 1 Ti (×2)"}, "top": {"eV_against_the_top_on_the_structures_mesh": 0.0, "parting_Ti1–N20_Å": 2.71, "bonded": "Ti to 1 N and 4 Ti; N to 1 Ti (×3)"}, "after": {"eV_against_the_top_on_the_structures_mesh": -0.15, "parting_Ti1–N20_Å": 3.06, "bonded": "Ti to 1 N and 4 Ti; N to 1 Ti (×3)"}}, "at_the_top": {"bonds_to_the_slab_Å": {"Ti1–N(s)": [1.87], "Ti1–Ti(s)": [2.89, 2.89, 2.9, 2.96], "N6–Ti(s)": [2.33], "N15–Ti(s)": [2.34], "N20–Ti(s)": [2.56]}, "own_bonds_Å": {"Ti1–N6": 2.09, "C2–N6": 1.47, "N6–C7": 1.46, "Ti1–N15": 2.09, "C11–N15": 1.47, "N15–C16": 1.46}, "bader_charge_e": 0.04, "bader_charges_e": {"Ti1": 1.42, "C2": 0.3, "N6": -1.18, "C7": 0.31, "C11": 0.3, "N15": -1.18, "C16": 0.31, "N20": -1.14}, "work_function_eV": {"clean": 3.17, "with_it": 2.5}, "d_band_centre_of_the_bonded_atoms_when_clean_eV": 0.79, "moment_of_the_cell_μB": 0.78, "largest_move_of_a_slab_atom_Å": 0.15, "wavenumbers_cm-1": "153i 78 93 96 103 112 128 154 162 176 184 193 207 234 235 244 274 278 309 348 364 369 379 436 480 490 504 899 905 1021 1022 1063 1063 1095 1098 1110 1111 1119 1198 1199 1363 1364 1386 1387 1409 1411 1429 1430 1441 1442 1460 1463 1581 1590 2806 2807 2828 2831 2858 2860 2869 2870 2969 2970 2987 2988 3162 3378 3449", "structure_Å": "Ti1 0.00 0.00 1.85; C2 0.74 2.64 2.94; H3 1.68 2.20 2.59; H4 0.69 2.55 4.05; H5 0.77 3.73 2.72; N6 -0.42 2.00 2.30; C7 -1.63 2.58 2.88; H8 -2.53 2.21 2.37; H9 -1.62 3.69 2.76; H10 -1.71 2.38 3.97; C11 1.69 -2.16 2.94; H12 1.61 -2.09 4.05; H13 2.14 -3.15 2.72; H14 2.39 -1.39 2.59; N15 0.38 -2.00 2.30; C16 -0.51 -3.01 2.88; H17 -0.67 -2.85 3.97; H18 -1.49 -3.00 2.37; H19 -0.09 -4.03 2.76; N20 -2.59 -0.51 2.46; H21 -3.50 -0.69 2.00; H22 -2.39 -1.32 3.06; H23 -2.71 0.31 3.05; Ti(s) -0.47 2.15 -0.03; Ti(s) 2.11 0.43 -0.09; Ti(s) -2.20 -0.44 -0.08; Ti(s) 0.39 -2.16 -0.03; N(s) -0.05 -0.01 -0.02"}}, "run_times": ["a search for a fragment's poses with the learned potential PET-MAD (119 atoms): 706 s on 16 vCPUs (AMD EPYC).", "a search for a step's saddles with the learned potential PET-MAD (119 atoms): 1,526 s on 16 vCPUs (AMD EPYC).", "rev-vdW-DF2 search for a saddle and its ends in our DFT code, with the learned potential PET-MAD choosing the steps, 2 runs (119 atoms): 668 to 1,894 s each on 16 vCPUs (AMD EPYC).", "rev-vdW-DF2 relaxation of a slab in our DFT code (96 atoms): 72 s on 16 vCPUs (Intel Xeon).", "rev-vdW-DF2 single point on a slab in our DFT code, with a search for lower electronic states, 3 runs (96 to 119 atoms): 53 to 1,536 s each on 16 vCPUs (AMD EPYC, Intel Xeon).", "r²SCAN+rVV10 single point on a slab in our DFT code, with a search for lower electronic states (96 atoms): 141 s on 16 vCPUs (AMD EPYC).", "optB88-vdW single point on a slab in our DFT code, with a search for lower electronic states (96 atoms): 53 s on 16 vCPUs (AMD EPYC).", "RPBE single point on a slab in our DFT code, with a search for lower electronic states (96 atoms): 125 s on 16 vCPUs (Intel Xeon).", "searches for saddles and their ends with a learned potential, and not DFT (119 atoms): 34 s on one shared H100.", "r²SCAN+rVV10 single point on a slab in our DFT code, with a search for lower electronic states (119 atoms): 635 s on 32 vCPUs (Intel Xeon).", "optB88-vdW single point on a slab in our DFT code, with a search for lower electronic states (119 atoms): 656 s on 32 vCPUs (Intel Xeon).", "RPBE single point on a slab in our DFT code, with a search for lower electronic states (119 atoms): 341 s on 32 vCPUs (Intel Xeon).", "rev-vdW-DF2 force constants of an adsorbate by finite differences in our DFT code, 4 runs (119 atoms): 493 to 1,819 s each on 16 vCPUs (AMD EPYC, Intel Xeon)."]}